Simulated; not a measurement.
{"formula": "Ca3IrO6", "space_group": "R-3", "property": "pair of antisites", "of": {"defect": "Ca and Ir on each other's sites", "charge": 0}, "method": {"name": "r²SCAN supercell, relaxed in a fixed cell", "program": "dft", "known_error": "It wasn't checked against measurement; in our tests larger cells changed it by up to 0.52 eV, and may change it by more where the two atoms aren't neighbours or leave their sites."}, "notes": ["Two nearby atoms of unlike elements, from among Ca and Ir, were exchanged in a ferrimagnetic supercell of 80 atoms that repeats every 10.9 Å, and all atoms were relaxed in the fixed cell.", "Only the neutral defect was calculated, though in a crystal with a gap a charged one may cost less.", "An element's sites are numbered in the order in which the structure lists them.", "The values leave out spin–orbit coupling.", "The remaining notes are on the crystal's structure and ground state.", "With spin–orbit coupling a gap in r²SCAN is usually too narrow, so it needn't be nearer the real one than the gap without.", "The magnetic orders were compared without spin–orbit coupling, which is strong on Ir, and can change which is lowest.", "r²SCAN can choose the wrong magnetic order, or give one to a crystal that really has none."], "caution": "The crystal's structure or ground state is in some doubt; see the notes after the results.", "structure": {"cell": {"a": 9.363, "c": 10.912}, "sites": [["Ca", "18f", 0.042, 0.2697, 0.204], ["Ir", "3a", 0, 0, 0], ["Ir", "3b", 0, 0, 0.5], ["O", "18f", 0.027, 0.1786, 0.8956], ["O", "18f", 0.027, 0.1861, 0.4034]], "relaxed_in": "r²SCAN", "starting_structure": "a calculated one from the Open Quantum Materials Database"}, "values": {"energy_to_exchange_two_nearby_atoms_eV": 4.89}, "ground_state": {"method": "r²SCAN", "program": "dft", "energy_above_hull_meV_per_atom": 0, "magnetic_order": "ferrimagnetic"}, "notes_on_the_results": {"notes": ["The cheapest pair is Ca–Ir2 (3.36 Å), whose exchange takes 4.89 eV.", "The mean distance to the atoms that were nearest to each site goes from 2.34 to 1.96 Å with Ir on Ca's site (6 O, which end at 1.86 to 2.04 Å) and from 1.94 to 2.34 Å with Ca on Ir2's site (6 O, which end at 2.23 to 2.73 Å). The distances that shorten by 0.4 Å or more, to under 3.6 Å, are 2 Ir–O from 2.39 to 1.87 Å, 1 Ir–O from 4.30 to 3.51 Å, 1 O–O from 3.09 to 2.57 Å, 2 O–O from 3.20 to 2.61 Å, 1 O–O from 3.51 to 2.76 Å, 2 O–O from 3.30 to 2.80 Å and 5 more, which may include new bonds. One O atom moves by 0.9 Å.", "The exchanged atoms' moments: Ir −1.0 μB, against −1.2 on its own site. Each is counted in a sphere whose size follows the atom's shortest bond, so part of a change can come from that. The crystal's gap in r²SCAN is 1.04 eV, and the swap leaves 2.0 electrons in it, about 0.3 eV above the valence band, and 2.0 empty states in it, about 0.7 eV above the valence band. Further empty levels lie down to about 0.2 eV under the conduction band, and further filled levels lie up to about 0.2 eV above the valence band.", "A learned potential (PET-OMat) gave DFT its first guesses, and found no other low minimum by pushing the atoms around this pair, leaving aside any in which it goes back. Also relaxed: Ca–Ir1 (3.24 Å), 0.48 eV higher.", "The remaining notes are on the crystal's structure and ground state.", "Its opposed Ir moments are equal, as in an antiferromagnet, and it counts as ferrimagnetic only because no symmetry relates their sites.", "Without a U, the gap in r²SCAN of a compound with moments on an open d shell can be several times too narrow."]}, "run_times": {"this_property": ["The learned potential PET-OMat, relaxations of a supercell with an antisite pair (80 atoms, 2 defect positions): 68 s on 16 vCPUs (AMD EPYC).", "r²SCAN relaxation in a fixed cell, 3 runs (80 atoms, 4 k-points, spin-polarised): from 69 s (6 steps) to 81 s (5 steps) on 16 vCPUs, summing to 3.7 min.", "r²SCAN single point, 4 runs (spin-polarised): from 13 s (20 atoms, 108 k-points) to 3.8 min (80 atoms, 3×3×3 k-mesh) on 16 vCPUs (AMD EPYC), summing to 5.1 min.", "r²SCAN single point (20 atoms, 16 k-points, spin-polarised): 10 s on 4 vCPUs (AMD EPYC).", "Together these used 2.7 vCPU-hours.", "Its runs, timed or not, include those on the perfect crystal."]}}